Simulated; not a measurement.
{"series": "on several surfaces: first SiH₂(NEt₂)₂ binds at X–H and loses NEt₂ as HNEt₂; and in this step the grafted group's NEt₂ gives a hydrogen to the central atom and leaves", "what_changes": "the surface", "about": "These values are gathered from the members' own records, and the series may have further members that aren't given here. A pair of members is compared in the methods that have both. The methods disagree on it if two put it in opposite orders, each by more than any stated margin, and it's otherwise too close to tell if one is within that margin. Signs are counted likewise. A percentage is null where the mean size is within the margin. Agreement between methods doesn't show that they're right.", "quantities": [{"quantity": "the barrier from the lowest earlier minimum on the surface to the saddle, in eV", "methods_and_checks": ["Plane-wave PAW DFT on slabs in the DFT code, with no zero-point terms. A learned potential proposed the structures, r²SCAN+rVV10 converged them, and any other method is a single point on those. This sort of step hasn't been checked against measurements. Where 17 of our saddles' energies from the gas were set against experiments, mostly for small molecules on silicon and metals, r²SCAN+rVV10 was off by 0.38 eV on average (70% of their mean size), and too low in 16. On the same structures the error was 0.30 eV (55%) in rev-vdW-DF2, 0.28 eV (51%) in RPBE. RPBE has no dispersion term, so can put a state that dispersion binds, as it does a large adsorbed molecule, far too high. The methods' agreement is therefore also counted without it. A value “on a cluster” is a hybrid's on the slab, corrected to the named method on a cluster that is cut from it, and so isn't independent of that hybrid's."], "members": [{"member": "amorphous SiO₂ with 4.1 OH per nm²", "note": "It lies at whichever site of one amorphous patch its own search chose, so a difference from another member can be that of their sites.", "r²SCAN+rVV10": 2.71, "CCSD(T) on a cluster": 2.97, "HSE06-D3(BJ)": 2.76, "rev-vdW-DF2": 2.59, "RPBE": 2.52, "ωB97M-V": 2.92}, {"member": "α-cristobalite SiO₂(101) with 4.9 single silanols per nm²", "note": "Its own record lists a doubt.", "r²SCAN+rVV10": 2.75, "CCSD(T) on a cluster": 3.01, "HSE06-D3(BJ)": 2.81, "rev-vdW-DF2": 2.61, "RPBE": 2.61, "ωB97M-V": 2.9}], "agreement": {"margin": 0.03, "all methods but CCSD(T) on a cluster and RPBE": {"on_each_member's_sign": {"agree": 2, "disagree": 0}, "on_each_pair's_order": {"agree": 0, "disagree": 0, "too_close_to_tell": 1}}, "all methods": {"on_each_member's_sign": {"agree": 2, "disagree": 0}, "on_each_pair's_order": {"agree": 0, "disagree": 0, "too_close_to_tell": 1}}, "HSE06-D3(BJ) against r²SCAN+rVV10": {"on_each_member's_sign": {"agree": 2, "disagree": 0}, "on_each_pair's_order": {"agree": 1, "disagree": 0}, "mean_difference": 0.055, "mean_absolute_difference_as_percent_of_the_mean_size": 2.0, "mean_absolute_difference_in_changes_between_members_as_percent_of_their_mean_size": 25.0}, "rev-vdW-DF2 against r²SCAN+rVV10": {"on_each_member's_sign": {"agree": 2, "disagree": 0}, "on_each_pair's_order": {"agree": 0, "disagree": 0, "too_close_to_tell": 1}, "mean_difference": -0.13, "mean_absolute_difference_as_percent_of_the_mean_size": 4.8, "mean_absolute_difference_in_changes_between_members_as_percent_of_their_mean_size": 50.0}, "ωB97M-V against r²SCAN+rVV10": {"on_each_member's_sign": {"agree": 2, "disagree": 0}, "on_each_pair's_order": {"agree": 0, "disagree": 0, "too_close_to_tell": 1}, "mean_difference": 0.18, "mean_absolute_difference_as_percent_of_the_mean_size": 6.6, "mean_absolute_difference_in_changes_between_members_as_percent_of_their_mean_size": 150.0}, "CCSD(T) on a cluster against r²SCAN+rVV10": {"on_each_member's_sign": {"agree": 2, "disagree": 0}, "on_each_pair's_order": {"agree": 1, "disagree": 0}, "mean_difference": 0.26, "mean_absolute_difference_as_percent_of_the_mean_size": 9.5, "mean_absolute_difference_in_changes_between_members_as_percent_of_their_mean_size": 0.0}, "RPBE against r²SCAN+rVV10": {"on_each_member's_sign": {"agree": 2, "disagree": 0}, "on_each_pair's_order": {"agree": 1, "disagree": 0}, "mean_difference": -0.165, "mean_absolute_difference_as_percent_of_the_mean_size": 6.0, "mean_absolute_difference_in_changes_between_members_as_percent_of_their_mean_size": 125.0}}}, {"quantity": "the largest rise on the whole way from the reactants to the products, any desorption included, in eV", "methods_and_checks": ["Plane-wave PAW DFT on slabs in the DFT code, with no zero-point terms. A learned potential proposed the structures, r²SCAN+rVV10 converged them, and any other method is a single point on those. This sort of step hasn't been checked against measurements. Where 17 of our saddles' energies from the gas were set against experiments, mostly for small molecules on silicon and metals, r²SCAN+rVV10 was off by 0.38 eV on average (70% of their mean size), and too low in 16. On the same structures the error was 0.30 eV (55%) in rev-vdW-DF2, 0.28 eV (51%) in RPBE. RPBE has no dispersion term, so can put a state that dispersion binds, as it does a large adsorbed molecule, far too high. The methods' agreement is therefore also counted without it. A value “on a cluster” is a hybrid's on the slab, corrected to the named method on a cluster that is cut from it, and so isn't independent of that hybrid's."], "members": [{"member": "amorphous SiO₂ with 4.1 OH per nm²", "note": "It lies at whichever site of one amorphous patch its own search chose, so a difference from another member can be that of their sites.", "r²SCAN+rVV10": 2.71, "CCSD(T) on a cluster": 2.97, "HSE06-D3(BJ)": 2.76, "rev-vdW-DF2": 2.59, "RPBE": 2.52, "ωB97M-V": 2.92}, {"member": "α-cristobalite SiO₂(101) with 4.9 single silanols per nm²", "note": "Its own record lists a doubt.", "r²SCAN+rVV10": 2.75, "CCSD(T) on a cluster": 3.01, "HSE06-D3(BJ)": 2.81, "rev-vdW-DF2": 2.61, "RPBE": 2.61, "ωB97M-V": 2.9}], "agreement": {"margin": 0.03, "all methods but CCSD(T) on a cluster and RPBE": {"on_each_member's_sign": {"agree": 2, "disagree": 0}, "on_each_pair's_order": {"agree": 0, "disagree": 0, "too_close_to_tell": 1}}, "all methods": {"on_each_member's_sign": {"agree": 2, "disagree": 0}, "on_each_pair's_order": {"agree": 0, "disagree": 0, "too_close_to_tell": 1}}, "HSE06-D3(BJ) against r²SCAN+rVV10": {"on_each_member's_sign": {"agree": 2, "disagree": 0}, "on_each_pair's_order": {"agree": 1, "disagree": 0}, "mean_difference": 0.055, "mean_absolute_difference_as_percent_of_the_mean_size": 2.0, "mean_absolute_difference_in_changes_between_members_as_percent_of_their_mean_size": 25.0}, "rev-vdW-DF2 against r²SCAN+rVV10": {"on_each_member's_sign": {"agree": 2, "disagree": 0}, "on_each_pair's_order": {"agree": 0, "disagree": 0, "too_close_to_tell": 1}, "mean_difference": -0.13, "mean_absolute_difference_as_percent_of_the_mean_size": 4.8, "mean_absolute_difference_in_changes_between_members_as_percent_of_their_mean_size": 50.0}, "ωB97M-V against r²SCAN+rVV10": {"on_each_member's_sign": {"agree": 2, "disagree": 0}, "on_each_pair's_order": {"agree": 0, "disagree": 0, "too_close_to_tell": 1}, "mean_difference": 0.18, "mean_absolute_difference_as_percent_of_the_mean_size": 6.6, "mean_absolute_difference_in_changes_between_members_as_percent_of_their_mean_size": 150.0}, "CCSD(T) on a cluster against r²SCAN+rVV10": {"on_each_member's_sign": {"agree": 2, "disagree": 0}, "on_each_pair's_order": {"agree": 1, "disagree": 0}, "mean_difference": 0.26, "mean_absolute_difference_as_percent_of_the_mean_size": 9.5, "mean_absolute_difference_in_changes_between_members_as_percent_of_their_mean_size": 0.0}, "RPBE against r²SCAN+rVV10": {"on_each_member's_sign": {"agree": 2, "disagree": 0}, "on_each_pair's_order": {"agree": 1, "disagree": 0}, "mean_difference": -0.165, "mean_absolute_difference_as_percent_of_the_mean_size": 6.0, "mean_absolute_difference_in_changes_between_members_as_percent_of_their_mean_size": 125.0}}}, {"quantity": "the reaction energy, in eV", "methods_and_checks": ["Plane-wave PAW DFT on slabs in the DFT code, with no zero-point terms. A learned potential proposed the structures, r²SCAN+rVV10 converged them, and any other method is a single point on those. This sort of step hasn't been checked against measurements. Where 17 of our saddles' energies from the gas were set against experiments, mostly for small molecules on silicon and metals, r²SCAN+rVV10 was off by 0.38 eV on average (70% of their mean size), and too low in 16. On the same structures the error was 0.30 eV (55%) in rev-vdW-DF2, 0.28 eV (51%) in RPBE. RPBE has no dispersion term, so can put a state that dispersion binds, as it does a large adsorbed molecule, far too high. The methods' agreement is therefore also counted without it. A value “on a cluster” is a hybrid's on the slab, corrected to the named method on a cluster that is cut from it, and so isn't independent of that hybrid's."], "members": [{"member": "amorphous SiO₂ with 4.1 OH per nm²", "note": "It lies at whichever site of one amorphous patch its own search chose, so a difference from another member can be that of their sites.", "r²SCAN+rVV10": 2.26, "CCSD(T) on a cluster": 2.19, "HSE06-D3(BJ)": 2.27, "rev-vdW-DF2": 2.06, "RPBE": 1.04, "ωB97M-V": 2.22}, {"member": "α-cristobalite SiO₂(101) with 4.9 single silanols per nm²", "note": "Its own record lists a doubt.", "r²SCAN+rVV10": 2.12, "HSE06-D3(BJ)": 2.12, "rev-vdW-DF2": 1.95, "RPBE": 1.01, "ωB97M-V": 2.07}], "agreement": {"margin": 0.03, "all methods but CCSD(T) on a cluster and RPBE": {"on_each_member's_sign": {"agree": 2, "disagree": 0}, "on_each_pair's_order": {"agree": 1, "disagree": 0}}, "all methods": {"on_each_member's_sign": {"agree": 2, "disagree": 0}, "on_each_pair's_order": {"agree": 0, "disagree": 0, "too_close_to_tell": 1}}, "HSE06-D3(BJ) against r²SCAN+rVV10": {"on_each_member's_sign": {"agree": 2, "disagree": 0}, "on_each_pair's_order": {"agree": 1, "disagree": 0}, "mean_difference": 0.005, "mean_absolute_difference_as_percent_of_the_mean_size": 0.2, "mean_absolute_difference_in_changes_between_members_as_percent_of_their_mean_size": 7.1}, "rev-vdW-DF2 against r²SCAN+rVV10": {"on_each_member's_sign": {"agree": 2, "disagree": 0}, "on_each_pair's_order": {"agree": 1, "disagree": 0}, "mean_difference": -0.185, "mean_absolute_difference_as_percent_of_the_mean_size": 8.4, "mean_absolute_difference_in_changes_between_members_as_percent_of_their_mean_size": 21.4}, "ωB97M-V against r²SCAN+rVV10": {"on_each_member's_sign": {"agree": 2, "disagree": 0}, "on_each_pair's_order": {"agree": 1, "disagree": 0}, "mean_difference": -0.045, "mean_absolute_difference_as_percent_of_the_mean_size": 2.1, "mean_absolute_difference_in_changes_between_members_as_percent_of_their_mean_size": 7.1}, "RPBE against r²SCAN+rVV10": {"on_each_member's_sign": {"agree": 2, "disagree": 0}, "on_each_pair's_order": {"agree": 0, "disagree": 0, "too_close_to_tell": 1}, "mean_difference": -1.17, "mean_absolute_difference_as_percent_of_the_mean_size": 53.2, "mean_absolute_difference_in_changes_between_members_as_percent_of_their_mean_size": 78.6}}}]}